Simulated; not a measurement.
{"formula": "Ba3HoInS6", "space_group": "R-3c", "property": "band gap", "method": {"name": "HSE06, without phonons or spin–orbit coupling", "program": "our DFT code", "known_error": "In our tests on six semiconductors with 4f electrons in the core, HSE06's gap was narrower than the measured one, mostly an edge of absorption, by 0.35 eV on average and by up to 0.6."}, "notes": ["Real 4f levels can lie within the gap, and absorb light below it.", "The gap with spin–orbit coupling isn't calculated, since our PAW files with 4f electrons in the core are only scalar-relativistic.", "Spin–orbit coupling, which is left out, may narrow this gap.", "Coordinates of k are in the reciprocal axes of the conventional cell.", "The remaining notes are on the crystal's structure and ground state.", "Ho is calculated as trivalent, with its 4f electrons held in the core, so their moment and levels are left out. Its PAW file is pslibrary's, regenerated with an added f projector that was set by agreement with VASP."], "structure": {"cell": {"a": 12.093, "c": 13.727}, "sites": [["Ba", "18e", 0.3817, 0, 0.25], ["Ho", "6a", 0, 0, 0.25], ["In", "6b", 0, 0, 0], ["S", "36f", 0.0278, 0.1831, 0.3819]], "relaxed_in": "r²SCAN+rVV10", "starting_structure": "a guess, made by putting other elements into another crystal's structure, and relaxing or resizing it with learned potentials"}, "values": {"band_gap_eV": 3.48, "gap_type": "indirect", "valence_top_at": "zone-boundary point k = (0.5, 0.5, 0)", "conduction_bottom_at": "Γ", "least_direct_gap_eV": 3.64, "least_direct_gap_at": "zone-boundary point k = (0.5, 0.5, 0)", "band_gap_with_spin_orbit_eV": null}, "ground_state": {"method": "r²SCAN+rVV10", "program": "our DFT code", "energy_above_hull_meV_per_atom": 0, "band_gap_eV": 2.93, "magnetic_order_without_4f_moments": "none"}, "run_times": {"this_property": ["Our DFT code, HSE06 single point with band energies (22 atoms, 3×3×3 k-mesh, bands at 3 k-points): 4.4 min on 16 vCPUs (Intel Xeon)."]}}